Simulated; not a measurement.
{"formula": "AgMnBr6", "space_group": "C2/m", "property": "magnetic ground state among collinear orders", "method": {"name": "r²SCAN+U+rVV10 (U = 1.7 eV on Mn)", "program": "dft", "known_error": "On oxides and halides with a U in our tests, it told rightly whether a magnet has a net moment or is an antiferromagnet in 158 of 184, missed measured ordered moments by 0.3 μB on average, and gave an order to 10 of 11 that really have none. Its competing phases and elements may have used any of our builds. Put on one zero, their energies agreed within 0.13 meV per atom in nine of ten, but about one magnetic run in fifty ended in another state."}, "notes": ["The moments are spins alone, and a site's is that within a sphere whose radius is about 0.4 of its atom's shortest bond.", "A label such as Br1 counts that element's sites, in the structure's order.", "The polarisation is averaged over about 0.1 eV.", "Moments that are too large can reverse the polarisation's sign, as they do in iron."], "caution": "Some of these results are doubtful; see the notes after them.", "structure": {"cell": {"a": 6.712, "b": 10.758, "c": 6.665, "beta": 106.37}, "sites": [["Ag", "2a", 0, 0, 0], ["Mn", "2c", 0, 0, 0.5], ["Br", "4i", 0.3421, 0, 0.7538], ["Br", "8j", 0.1307, 0.1649, 0.2727]], "relaxed_in": "r²SCAN+U+rVV10 (U = 1.7 eV on Mn)", "starting_structure": "a calculated one from the Alexandria database"}, "values": {"magnetic_order": "ferromagnetic", "kind_of_order_is_decided_in_this_method": false, "net_moment_μB_per_formula_unit": 3.9, "magnetisation_T": 0.2, "site_moments_μB": {"Mn": 3.97, "Br1": -0.11}, "spin_polarisation_at_fermi_level_percent": 51, "list_of_orders": [{"order": "parallel spins", "energy_meV_per_magnetic_atom": 0}, {"order": "spins opposed in none of the Mn–Mn pairs at 6.34 Å, all at 6.66 Å and none at 6.71 Å", "energy_meV_per_magnetic_atom": 3.4}, {"order": "spins opposed in half of the Mn–Mn pairs at 6.34 Å, none at 6.66 Å and all at 6.71 Å", "energy_meV_per_magnetic_atom": 7.6}, {"order": "spins opposed in all of the Mn–Mn pairs at 6.34 Å, all at 6.66 Å and none at 6.71 Å", "energy_meV_per_magnetic_atom": 11.9}]}, "ground_state": {"method": "r²SCAN+U+rVV10", "program": "dft", "energy_above_hull_meV_per_atom": 127}, "notes_on_the_results": {"notes": ["By their coarse meshes of k-points, the list's energies can be several meV off.", "The magnetic order is undecided, since the lowest states are too close to rank with confidence. One of them has opposed spins and no net moment, and the values are for another.", "This is the lowest state found from 15 collinear starts. The list's distances and energies, per Mn, are from rougher runs with fewer k-points, on the structure relaxed from parallel spins. With the two compared states relaxed and with the full k-points, the best other state lies 3.1 meV per Mn higher. The list leaves out further states, from +11.9 up.", "The electrons with a U may settle in several states, and this is the lowest that a search found in this cell.", "The crystal comes out as a metal with its U, which suits insulators: a U favours moments, and an order of charges or orbitals that would open a gap can be missed."]}}